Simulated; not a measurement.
{"formula": "LaSc3(BO3)4", "space_group": "R32", "property": "Seebeck coefficient against doping and temperature", "of": {"carriers": "electrons"}, "method": {"name": "Boltzmann equation at a constant relaxation time, on r²SCAN's bands with spin–orbit coupling", "program": "The DFT code and BoltzTraP2 26.3.1"}, "notes": ["BoltzTraP2 interpolated the bands from 32 k-points that symmetry leaves distinct, and misses further points near the edges by about 1 meV.", "Each mass is that of one parabolic band with as many electrons and the same conductivity or Seebeck coefficient.", "The values without an axis are for grains of all orientations side by side.", "While one sign of carrier conducts, the coefficient depends on how the relaxation time changes with energy, and not on its length. The second set of values has scattering in proportion to the density of states, which in doped crystals missed measurements by more, nearly always falling short, and sometimes had the wrong sign.", "Doping only moves the Fermi level in the static crystal's bands, which is crude at 10²¹ per cm³. Phonon drag and polarons are left out, and whether the crystal can be so doped or so heated isn't calculated.", "The remaining notes are on the crystal's structure and ground state.", "The gap in r²SCAN is typically 20 to 30% too narrow, by our tests."], "caution": "Some of these results are doubtful; see the notes after them.", "values": {"net_doping_per_cm3": [1e+18, 1e+19, 1e+20, 1e+21], "seebeck_coefficient_microvolt_per_K": {"300 K": [-836, -638, -440, -242], "600 K": [-910, -713, -514, -317], "900 K": [-956, -758, -559, -362]}, "seebeck_coefficient_with_scattering_by_density_of_states_microvolt_per_K": {"300 K": [-837, -639, -441, -245], "600 K": [-925, -727, -529, -332], "900 K": [-968, -770, -572, -374]}, "seebeck_coefficient_by_axis_microvolt_per_K": {"a": {"300 K": [-828, -630, -432, -234], "600 K": [-900, -703, -504, -307], "900 K": [-943, -745, -547, -349]}, "c": {"300 K": [-848, -650, -451, -252], "600 K": [-922, -724, -526, -329], "900 K": [-968, -771, -572, -375]}}, "conductivity_over_relaxation_time_1e18_per_ohm_m_s": {"300 K": [0.00032, 0.0032, 0.032, 0.3], "600 K": [0.00021, 0.0021, 0.021, 0.2], "900 K": [0.00018, 0.0018, 0.018, 0.17]}, "conductivity_over_relaxation_time_by_axis_1e18_per_ohm_m_s": {"a": {"300 K": [0.00028, 0.0028, 0.028, 0.26], "600 K": [0.00017, 0.0017, 0.017, 0.16], "900 K": [0.00014, 0.0014, 0.014, 0.13]}, "c": {"300 K": [0.0004, 0.004, 0.04, 0.38], "600 K": [0.00028, 0.0028, 0.028, 0.28], "900 K": [0.00025, 0.0025, 0.025, 0.25]}}, "fermi_level_above_the_conduction_band_bottom_eV": {"300 K": [-0.22, -0.16, -0.1, -0.03], "600 K": [-0.47, -0.35, -0.23, -0.11], "900 K": [-0.73, -0.56, -0.38, -0.2]}, "conductivity_mass_in_electron_masses": {"300 K": [88, 88, 89, 95], "600 K": [140, 140, 140, 140], "900 K": [160, 160, 160, 160]}, "seebeck_mass_in_electron_masses": {"300 K": [14, 14, 14, 14], "600 K": [13, 13, 13, 13], "900 K": [12, 12, 12, 12]}, "highest_power_factor_over_relaxation_time_1e10_W_per_m_K2_s": {"300 K": 1.7, "600 K": 2.0, "900 K": 2.3}, "doping_at_that_power_factor_per_cm3": {"300 K": 1e+21, "600 K": 1e+21, "900 K": 1e+21}, "seebeck_coefficient_at_that_power_factor_microvolt_per_K": {"300 K": -242, "600 K": -317, "900 K": -362}, "gap_of_these_bands_eV": 4.84}, "structure": {"cell": {"a": 9.836, "c": 7.971}, "sites": [["La", "3a", 0, 0, 0], ["Sc", "9d", 0.4513, 0, 0], ["B", "3b", 0, 0, 0.5], ["B", "9e", 0.5508, 0, 0.5], ["O", "9e", 0.1403, 0, 0.5], ["O", "9e", 0.4106, 0, 0.5], ["O", "18f", 0.0208, 0.8075, 0.1824]], "relaxed_in": "r²SCAN", "starting_structure": "a calculated one from the Materials Project"}, "ground_state": {"method": "r²SCAN", "program": "dft", "energy_above_hull_meV_per_atom": 0, "magnetic_order": "none"}, "notes_on_the_results": {"notes": ["The electrons are so heavy that they may hop rather than move in bands, which the calculation assumes.", "The bands have a gap of 4.84 eV, against a gap of 4.89 eV without spin–orbit coupling. r²SCAN puts empty f bands too low and filled ones too high, so these results would be unreliable if the narrow f bands of La lay near a band edge, which this calculation doesn't tell.", "Within 0.3 eV of their bottom, the conduction bands have minima at Γ (one valley), at a point near k = (0, 1, 0.2) (2 valleys, with one spin, 0.04 eV higher), at the zone-boundary point k = (0.5, 0, 0.5) (one valley, with one spin, 0.08 eV higher), at the zone-boundary point k = (0, 1, 0.5) (one valley, with one spin, 0.09 eV higher) and further off at other points. Here k is in the reciprocal axes of the conventional cell. Valleys with a barrier of under 15 meV between them count as one. Where the coupling parts the spins, a valley that is named for a point may lie beside it.", "The highest power factor is sought among the dopings of 10¹⁷ to 10²¹ per cm³ that give the coefficient the carriers' own sign, and leave the Fermi level within 0.5 eV of the gap. At 300, 600 and 900 K it is still rising at one of those limits."], "on_the_method": {"known_error": "In our only tests with gaps over 1 eV in r²SCAN, on three oxides and TiCoSb, whose gaps reach 2.2 eV, it fell short of all 14 measured coefficients, typically by a third."}}, "run_times": {"this_property": ["r²SCAN+SOC single point with band energies, 2 runs (20 atoms, 54 k-points): 26 s (bands at 31 k-points) and 28 s (bands at 29 k-points) on 16 vCPUs (AMD EPYC).", "BoltzTraP2, band interpolation and Boltzmann transport (20 atoms, 46 bands, 32 irreducible k-points): 16 s on 4 vCPUs (Intel Xeon).", "BoltzTraP2, band interpolation and search for valleys (20 atoms, 46 bands, 32 irreducible k-points): 2 s on 4 vCPUs (Intel Xeon).", "Together these used 16 vCPU-minutes."]}}